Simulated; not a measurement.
{"formula": "C26H31NO3", "space_group": "P1", "property": "orbital make-up of the electronic states", "method": {"name": "r²SCAN+rVV10, with Löwdin's projections of the states", "program": "our DFT code", "known_error": "In our tests on 61 crystals, our DFT code and VASP agreed within 0.05 eV on a centre and 1 point on a share nine times in ten, but another choice of orbitals often changes a share by 10 to 60% of itself, and typically moves a centre by 0.1 eV, or by 0.3 for an early metal's d and 0.7 for a metal's p."}, "notes": ["Our DFT code projects the states on free atoms' orbitals, made orthogonal by Löwdin's method, and our own script averages over energy, so counts and shares are approximate.", "A shell's centre is the mean energy of the middle 80% of its filled states, over all its element's atoms, and its marks are the means around their 10% and 90% points. Its count includes its share of the bonds, so a formally empty shell has one too.", "What a shell has below the lowest energy that is counted, as in the 2s bands of N, O and F, is left out, so its count can be short.", "Energies are from the valence-band top, and states are counted down to −12 eV. A shell may have gaps between its marks, so its centre is a mean and needn't be a level. Weight in a distant band can pull a mark far out, and the centre too.", "The shares of the highest filled and the lowest empty state are means over any states that are degenerate with them. Those within 0.3 eV can differ, since a flatter band nearby can outweigh that state.", "The rest of the states lies in shells that aren't named, such as most elements' outer s, or in no orbital, as between the atoms.", "The remaining notes are on the crystal's structure and ground state.", "In a crystal of molecules, the gap in r²SCAN+rVV10 was typically 35 to 45% narrower than by G₀W₀ in our tests."], "structure": {"cell": {"a": 5.667, "b": 8.793, "c": 11.271, "alpha": 109.18, "beta": 93.99, "gamma": 100.91}, "sites": [["C", "1a", 0, 0, 0], ["C", "1a", -0.0008, 0.0476, 0.4042], ["C", "1a", -0.0009, 0.5068, 0.5205], ["C", "1a", 0.0467, 0.882, 0.8759], ["C", "1a", 0.0487, 0.6366, 0.4573], ["C", "1a", 0.0513, 0.5856, 0.6644], ["C", "1a", 0.0979, 0.1161, 0.532], ["C", "1a", 0.1804, 0.3764, 0.0123], ["C", "1a", 0.2338, 0.1312, 0.0689], ["C", "1a", 0.2499, 0.4937, 0.9563], ["C", "1a", 0.3034, 0.2499, 0.0004], ["C", "1a", 0.4428, 0.4851, 0.8862], ["C", "1a", 0.4904, 0.2385, 0.9258], ["C", "1a", 0.5605, 0.356, 0.8693], ["C", "1a", 0.6045, 0.37, 0.3628], ["C", "1a", 0.613, 0.9558, 0.4628], ["C", "1a", 0.6228, 0.5496, 0.5969], ["C", "1a", 0.6389, 0.8852, 0.2323], ["C", "1a", 0.6671, 0.5032, 0.3034], ["C", "1a", 0.712, 0.0211, 0.5903], ["C", "1a", 0.7281, 0.4227, 0.4993], ["C", "1a", 0.755, 0.9669, 0.3684], ["C", "1a", 0.8137, 0.7813, 0.7895], ["C", "1a", 0.9141, 0.9076, 0.0862], ["C", "1a", 0.9415, 0.5652, 0.3176], ["C", "1a", 0.9557, 0.1026, 0.6254], ["H", "1a", 0.0226, 0.4613, 0.2697], ["H", "1a", 0.0346, 0.1565, 0.7248], ["H", "1a", 0.0312, 0.385, 0.0677], ["H", "1a", 0.0749, 0.494, 0.7082], ["H", "1a", 0.1133, 0.058, 0.3325], ["H", "1a", 0.1061, 0.4144, 0.4847], ["H", "1a", 0.1611, 0.8035, 0.8952], ["H", "1a", 0.1513, 0.9525, 0.8253], ["H", "1a", 0.1559, 0.5934, 0.9704], ["H", "1a", 0.2116, 0.6871, 0.6975], ["H", "1a", 0.2028, 0.2005, 0.1645], ["H", "1a", 0.2449, 0.6843, 0.4693], ["H", "1a", 0.2878, 0.1795, 0.5588], ["H", "1a", 0.3807, 0.0695, 0.0786], ["H", "1a", 0.4076, 0.3335, 0.3598], ["H", "1a", 0.4217, 0.8963, 0.4357], ["H", "1a", 0.4463, 0.8865, 0.2229], ["H", "1a", 0.4996, 0.5797, 0.8457], ["H", "1a", 0.4745, 0.4911, 0.6354], ["H", "1a", 0.5811, 0.137, 0.9122], ["H", "1a", 0.5548, 0.6345, 0.5581], ["H", "1a", 0.5865, 0.608, 0.3495], ["H", "1a", 0.588, 0.4543, 0.2034], ["H", "1a", 0.5991, 0.0088, 0.662], ["H", "1a", 0.6562, 0.7569, 0.1952], ["H", "1a", 0.6615, 0.2594, 0.3056], ["H", "1a", 0.7094, 0.3476, 0.8136], ["H", "1a", 0.7134, 0.313, 0.5267], ["H", "1a", 0.8599, 0.0624, 0.9822], ["H", "1a", 0.9867, 0.6561, 0.2711], ["H", "1a", 0.9713, 0.7422, 0.5057], ["O", "1a", 0.6193, 0.8255, 0.8028], ["O", "1a", 0.7409, 0.9683, 0.15], ["O", "1a", 0.9965, 0.7966, 0.101], ["N", "1a", 0.8289, 0.643, 0.6962]], "relaxed_in": "r²SCAN+rVV10", "starting_structure": "a measured one from the Crystallography Open Database"}, "values": {"filled_shells": {"C 2p": {"electrons_per_atom": 2.8, "centre_eV": -4.4, "lower_mark_eV": -8.7, "upper_mark_eV": -1.0}, "H 1s": {"electrons_per_atom": 0.7, "centre_eV": -4.9, "lower_mark_eV": -9.2, "upper_mark_eV": -2.0}, "O 2p": {"electrons_per_atom": 4.5, "centre_eV": -3.4, "lower_mark_eV": -7.3, "upper_mark_eV": -0.4}, "N 2p": {"electrons_per_atom": 3.4, "centre_eV": -4.33, "lower_mark_eV": -9.8, "upper_mark_eV": 0.0}}, "shares_within_0.3_eV_of_the_valence_band_top_percent": {"O 2p": 38, "N 2p": 27, "C 2p": 24, "H 1s": 9, "the rest": 2}, "shares_within_0.3_eV_of_the_conduction_band_bottom_percent": {"C 2p": 86, "H 1s": 3, "O 2p": 3, "the rest": 8}, "shares_of_the_highest_filled_state_percent": {"N 2p": 42, "O 2p": 30, "C 2p": 14, "H 1s": 12, "the rest": 1}, "shares_of_the_lowest_empty_state_percent": {"C 2p": 84, "H 1s": 5, "O 2p": 4, "the rest": 7}}, "ground_state": {"method": "r²SCAN+rVV10", "program": "our DFT code", "energy_above_hull_meV_per_atom": 128, "magnetic_order": "none"}, "notes_on_the_results": {"notes": ["The remaining notes are on the crystal's structure and ground state.", "Its volume ends 7% smaller than in the measured structure from which it began. The calculation leaves out thermal and zero-point expansion."]}, "run_times": {"this_property": ["Our DFT code, r²SCAN+rVV10 single point with density of states (61 atoms, 45 k-points, 420-point k-mesh for the density of states): 4.5 min on 16 vCPUs (AMD EPYC)."]}}